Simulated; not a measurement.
{"formula": "Ta4Ir2N", "space_group": "Fd-3m", "property": "relaxed structure and formation energy", "method": {"name": "r²SCAN", "program": "our DFT code", "known_error": "On alloys and other crystals with few anions or none in our tests, it missed measured formation enthalpies by 0.05 eV per atom and volumes by 1.5% on average. Its competing phases and elements may have used any of our builds. Put on one zero, their energies agreed within 0.13 meV per atom in nine of ten, but about one magnetic run in fifty ended in another state."}, "notes": ["A learned potential took the relaxation's first steps, and DFT finished it. No distortion of lower symmetry was looked for, except any that an order of spins or orbitals brings, so the crystal may be unstable against one.", "The values with spin–orbit coupling rest on a further run, with no atom moved. All the others leave it out. In our tests on six compounds, our DFT code and VASP differed by 0.01 eV per atom on average in the coupling's effect on the formation energy.", "The hull is built from a list of measured and predicted phases of these elements, in the same method. Most of those were relaxed by a learned potential and then loosely by DFT, which in a few left the potential's cell as it was.", "In our tests the cohesive energies of 22 transition metals missed by 0.4 eV per atom on average, and a compound carries its elements' errors in proportion.", "The states at the Fermi level are averaged over about 0.1 eV.", "A label such as Ta1 counts that element's sites, in the structure's order.", "The formation energy is relative to bcc Ta, fcc Ir and N₂ molecules.", "Our list of phases has no other structure of this formula, so none was compared."], "values": {"formation_energy_eV_per_atom": -0.788, "energy_above_hull_meV_per_atom": 35, "cohesive_energy_eV_per_atom": 8.05, "band_gap_eV": 0.0, "states_at_fermi_level_per_eV_per_atom": 0.83, "unenhanced_sommerfeld_coefficient_mJ_per_K2_per_mol_of_atoms": 1.95, "density_g_per_cm3": 17.74, "volume_Å3_per_atom": 15.01, "magnetic_order": "none", "formation_energy_with_spin_orbit_eV_per_atom": -0.808, "band_gap_with_spin_orbit_eV": 0.0, "states_at_fermi_level_with_spin_orbit_per_eV_per_atom": 0.82, "dimensions_of_bonding": 3, "is_polar": false, "nearest_neighbours_Å": {"Ta–N": 2.22, "Ta–Ir": 2.63}, "neighbours": {"Ta1": "6 Ir at 2.63 Å and 6 Ta at 3.08 Å [icosahedron]", "Ta2": "2 N at 2.22 Å (142° apart), 4 Ir (2 at 2.69 and 2 at 3.07 Å) and 10 Ta (2 at 3.08, 4 at 3.12 and 4 at 3.16 Å)", "Ir": "9 Ta (3 at 2.63, 3 at 2.69 and 3 at 3.07 Å) and 3 Ir at 3.06 Å", "N": "6 Ta at 2.22 Å [NTa₆ octahedron]"}, "lowest_mixture_of_other_formulas": [{"formula": "TaIr", "space_group": "Cmcm", "share_of_atoms": 0.429, "formation_energy_eV_per_atom": -0.652, "structure_is_by_analogy": true}, {"formula": "Ta3Ir", "space_group": "Pm-3n", "share_of_atoms": 0.286, "formation_energy_eV_per_atom": -0.542, "structure_is_by_analogy": true}, {"formula": "TaN", "space_group": "P-62m", "share_of_atoms": 0.286, "formation_energy_eV_per_atom": -1.359, "structure_is_from": "the Materials Project"}], "energy_above_that_mixture_meV_per_atom": 35}, "structure": {"origin_choice": 2, "cell": {"a": 11.889}, "sites": [["Ta", "16c", 0, 0, 0], ["Ta", "48f", 0.4396, 0.125, 0.125], ["Ir", "32e", 0.2159, 0.2159, 0.2159], ["N", "16d", 0.5, 0.5, 0.5]], "relaxed_in": "r²SCAN", "before_relaxation": {"source": "a guess, made by putting other elements into another crystal's structure, and relaxing or resizing it with learned potentials", "space_group": "Fd-3m", "origin_choice": 2, "cell": {"a": 11.896}, "sites": [["Ta", "16c", 0, 0, 0], ["Ta", "48f", 0.4429, 0.125, 0.125], ["Ir", "32e", 0.2106, 0.2106, 0.2106], ["N", "16d", 0.5, 0.5, 0.5]]}}, "notes_on_the_results": {"notes": ["The TaIr in the mixture lies 11 meV per atom below a measured form, which is in space group Pmma (COD 1523600).", "No lower state came from starting with parallel or opposed spins. The first, coarse run had moments, which died in the relaxation."]}, "run_times": {"relaxation_and_ground_state": ["The learned potential PET-MAD, first guess at the structure, which DFT may not use (28 atoms): 13 s on 4 vCPUs (Intel Xeon).", "Our DFT code, r²SCAN single point, 4 runs (28 atoms): from 17 s (5×5×5 k-mesh, light settings) to 35 s (3×3×3 k-mesh, spin-polarised) on 4 vCPUs (Intel Xeon), summing to 87 s.", "Our DFT code, r²SCAN single point, 16 runs: from 10 s (28 atoms, 5×5×5 k-mesh, spin-polarised, light settings) to 78 s (56 atoms, 54 k-points, spin-polarised, light settings) on 16 vCPUs, summing to 9.3 min.", "Our DFT code, r²SCAN relaxation, 2 runs (28 atoms, 5×5×5 k-mesh, spin-polarised, 7 steps): 81 to 93 s each on 16 vCPUs (Intel Xeon).", "Our DFT code, r²SCAN single point with band energies (28 atoms, 5×5×5 k-mesh, bands at 29 k-points): 18 s on 16 vCPUs (Intel Xeon).", "Our DFT code, r²SCAN single point with density of states (28 atoms, 4×4×4 k-mesh, 8×8×8 k-mesh for the density of states): 17 s on 16 vCPUs (Intel Xeon).", "Our DFT code, r²SCAN+SOC single point with density of states (28 atoms, 4×4×4 k-mesh, 8×8×8 k-mesh for the density of states): 55 s on 16 vCPUs (Intel Xeon).", "Together these used 3.8 vCPU-hours."]}}